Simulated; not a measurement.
{"formula": "Y3Fe7Co2", "space_group": "R-3m", "property": "magnetic moments under pressure", "method": {"name": "r²SCAN, from cells of slightly less and more volume with the shape and atoms relaxed, at 0 K", "program": "dft", "known_error": "In our tests of r²SCAN on three strongly magnetic metals, the net moment's fall with pressure was within 12% of the measured one in two of them, but three times too small in YFe₂, and in 29 crystals whose d ln m/d ln V was 1 or more, another meta-GGA found no magnetic order in half, and typically differed by a factor of two in the rest."}, "notes": ["The remaining notes are on the crystal's structure and ground state.", "r²SCAN puts the magnetic metals Cr, Fe and Co too low in energy beside many of their compounds, so one that has been made can seem unstable, most of all where that element is among its competing phases.", "r²SCAN can give a metal moments that are too large, or that the real one lacks, and can choose the wrong order."], "values": {"log_moment_slope_with_log_volume": 0.7, "hydrostatic_bulk_modulus_GPa": 112}, "structure": {"cell": {"a": 5.171, "c": 24.262}, "sites": [["Y", "3a", 0, 0, 0], ["Y", "6c", 0, 0, 0.1423], ["Fe", "3b", 0, 0, 0.5], ["Fe", "18h", 0.1658, 0.8342, 0.4132], ["Co", "6c", 0, 0, 0.3326]], "relaxed_in": "r²SCAN", "starting_structure": "a calculated one from the Alexandria database"}, "ground_state": {"method": "r²SCAN", "program": "dft", "energy_above_hull_meV_per_atom": 54, "magnetic_order": "ferrimagnetic"}, "notes_on_the_results": {"notes": ["With 2% less and more volume (steps of 0.02 in ln V), and the shape and atoms relaxed, in the same magnetic order, the pressure changes by +2.32 and −2.15 GPa, which is a bulk modulus of 112 GPa. Each 1% of volume changes a by 0.37% and c by 0.26%.", "The integral of the spin density's size, which is 2.28 μB per atom, changes by −1.41% when squeezed and by +1.40% when stretched, so d ln m/d ln V is 0.70. The net moment changes by −0.169 and +0.152 μB per formula unit."]}, "run_times": {"this_property": ["r²SCAN relaxation in a fixed cell, 5 runs (12 atoms, 500 k-points, spin-polarised): from 17 s (2 steps) to 54 s (4 steps) on 16 vCPUs, summing to 2.8 min."]}}